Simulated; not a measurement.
{"formula": "HTeO3", "space_group": "Pna2_1", "property": "point defect", "of": {"defect": "H vacancy", "site": ["H", "4a", 0.2495, 0.385, 0.1966]}, "method": {"name": "r²SCAN+rVV10 supercell at one k-point, searched from several starting structures in PBEsol, corrected for its size, and set against HSE06's band edges", "program": "VASP 6.6.1, with our DFT code for the band edges and the permittivity, and pydefect 0.10.1 for the correction", "known_error": "This sort of defect wasn't checked systematically, but donors' levels deeper than 0.1 eV were 0.4 eV from measured ones on average, and anion vacancies' 0.6 eV, and localised holes were up to 0.8 eV too deep; formation energies were 0.5 eV off for Schottky and Frenkel pairs, nearly all in halides, and a like calculation of neutral oxygen vacancies was 0.8 eV off."}, "notes": ["The remaining notes are on the crystal's structure and ground state.", "The gap in r²SCAN+rVV10 is typically 20 to 30% too narrow, by our tests."], "caution": "Some of these results are doubtful; see the notes after them.", "values": {"host_band_gap_eV": 3.96, "stable_charges": [1, 0, -1], "transition_levels": [{"charges": "+1/0", "above_valence_band_eV": null, "below_conduction_band_eV": null}, {"charges": "0/-1", "above_valence_band_eV": 1.0, "below_conduction_band_eV": 2.96, "kind": "hole localised at the defect"}], "formation_energy_with_fermi_level_at_valence_band_top_eV": {"+1": 1.09, "0": 1.65, "-1": 2.65}, "formation_energy_with_fermi_level_in_mid_gap_eV": 0.67, "growth_for_these_energies": {"chemical_potentials_from_elements_at_0_K_eV": {"H": -1.12}, "in_equilibrium_with": ["solid H₂O from the Materials Project", "solid TeO₂ from the Materials Project"]}, "unpaired_electrons": {"+1": 0, "0": 1, "-1": 0}}, "structure": {"cell": {"a": 12.017, "b": 8.018, "c": 4.726}, "sites": [["H", "4a", 0.2224, 0.1145, 0], ["H", "4a", 0.2495, 0.385, 0.1966], ["Te", "4a", 0.0603, 0.6404, 0.0437], ["Te", "4a", 0.1104, 0.0343, 0.4099], ["O", "4a", 0.0152, 0.9073, 0.6687], ["O", "4a", 0.0492, 0.546, 0.4057], ["O", "4a", 0.0762, 0.2349, 0.6123], ["O", "4a", 0.1484, 0.838, 0.2204], ["O", "4a", 0.209, 0.1693, 0.1837], ["O", "4a", 0.2323, 0.0048, 0.6764]], "relaxed_in": "r²SCAN+rVV10", "starting_structure": "a calculated one from the Materials Project"}, "ground_state": {"method": "r²SCAN+rVV10", "program": "our DFT code", "energy_above_hull_meV_per_atom": 0, "magnetic_order": "none"}, "notes_on_the_results": {"notes": ["From another starting structure this defect rearranged the whole cell, so a lower form exists, its energies are upper limits, and its levels may be wrong.", "Charges from +3 to −1 were calculated, in a supercell of 80 atoms whose images lie 9.3 Å apart. There, at one mean-value k-point, away from Γ, VASP relaxed nine defect structures with PBEsol, and then, with r²SCAN+rVV10, the best at each charge that the defect held. A relaxation stops, often at its first step in the second functional, once it is predicted to gain under 4 meV more in the first or 8 meV in the second, and that gain is counted. One that runs out of steps may have up to 50 meV left. The size correction (after Kumagai and Oba) uses a static permittivity of 9.2 to 14.8 by axis. Of two sites it is on the one that is lowest at a charge of +1, by 0.60 eV in PBEsol. Its other charges were started only there, and on another site its levels may differ.", "Aligned by the mean electrostatic potential, HSE06's valence-band top lies 0.57 eV below r²SCAN+rVV10's, and its conduction-band bottom 0.36 eV above r²SCAN+rVV10's, whose gap is 3.03 eV with the supercell's settings. These values leave out spin–orbit coupling, which hardly changes the ground state's gap. Unless it is said below, a deep level stays put while those edges move, so its depth changes by that edge's shift.", "The level (+1/0) isn't settled, since if the localised hole comes out too deep, it comes out too near the valence band. The crossing (+1/−1) doesn't depend on that, and lies 0.78 eV above the valence-band top. At the level (0/−1) the hole is localised on and around one Te (one with 5 O neighbours). Its energy is taken from the orbital that it empties, in the distorted cell with that orbital filled, since r²SCAN would spread it out, and moves with the valence-band top from r²SCAN to HSE06. In our tests holes that spread this far over their neighbours came out 0.2 to 0.3 eV too deep in a cell of the usual size.", "At a charge of +1, its nearest O (at first 0.99 Å away) moves about 0.25 Å outwards. At a charge of −1, its nearest O (at first 0.99 Å away) moves about 0.2 Å outwards. At a charge of 0 the defect has the localised hole. 25% of its orbital is on one Te, with 56% in all on four O nearby. The Te's 5 bonds to O, of 1.87 to 2.44 Å, shorten by between 0.02 and 0.24 Å.", "By these energies the crystal can't form from H₂ and O₂ at 1000 K and 1 bar (−0.71 eV for H and −1.10 eV for O), so the growth that needs the least of those gases is taken, whether or not it is the best.", "The following capture's numbers are only for information, and aren't settled, since the carrier is loosely trapped, and in GaN such a one's emission came out 0.8 eV too low. At a charge of 0 the defect can capture an electron from the conduction-band bottom, which frees 2.96 eV. The atoms then move, by 3.0 amu^½ Å in mass-weighted distance, and give 0.86 eV to phonons, so the emission peaks at 2.10 eV. Of that relaxation, 0.27 eV is the correction for the cell's size, mostly for the ions' polarisation beyond it. The motion and its forces are only those within the cell. By the forces that set off that motion, the phonons' mean energy is 78 meV, and so the Huang–Rhys factor is 11. That makes the band 0.61 eV wide at half its height in the cold, and 0.64 eV at 300 K. The two states' parabolas cross 1.3 eV up, which is the classical barrier to capture without light. Any error in HSE06's gap passes into these energies.", "By this method a hole also traps itself in the perfect crystal, by 0.42 eV, so no more than the rest of its depth binds it to the defect.", "These numbers aren't settled, and are only for information. Counted from the valence-band top, the runs put the level (+1/0) at 0.56 eV.", "With the Fermi level less than 1.31 eV below the conduction-band bottom its energy is below zero, so it would form until it had pushed the Fermi level back.", "The charge 0 is stable by only 0.22 eV, which is within this method's error, so it may not be stable at all. HSE06 often makes so wide a gap too narrow, by a few tenths of an eV or, in the widest, by over 2 eV, so levels may lie further from one edge or both than is given, and one just inside the true gap may be missed. The edges' error also passes into the formation energies of charged states, and of those with a shallow or localised carrier.", "The remark that a lower form exists rests on a run at a charge of −3, beyond the charges that were calculated here. So a further charge may be stable, but that doesn't show a lower form at any of these.", "The remaining notes are on the crystal's structure and ground state.", "Only estimates put some other structures of this formula higher, so one may still be lower. They rest partly on a stored DFT result in our DFT code's r²SCAN+D4, shifted by a fit to the scale of our DFT code's r²SCAN+rVV10, and partly on a structure that a learned potential relaxed, and DFT didn't."]}, "run_times": {"this_property": ["Our DFT code, r²SCAN single point (40 atoms, 24 k-points): 26 s on 4 vCPUs (AMD EPYC).", "Our DFT code, r²SCAN single point (40 atoms, 96 k-points): 20 s on 16 vCPUs (AMD EPYC).", "Our DFT code, r²SCAN single point with band energies, 4 runs (40 atoms): from 10 s (24 k-points, bands at 7 k-points) to 26 s (24 k-points, bands at 44 k-points) on 16 vCPUs, summing to 62 s.", "Our DFT code, HSE06 single point with band energies (40 atoms, 18 k-points, bands at 2 k-points): 4.5 min on 16 vCPUs (Intel Xeon).", "Our DFT code, r²SCAN DFPT Γ-point phonons, permittivity and Born charges with their ground state (40 atoms, 24 k-points, further k-points of its own for the field's response): 4.7 min on 16 vCPUs (Intel Xeon).", "pydefect, finite-size charge corrections, 20 runs: 2 to 6 s each on 4 vCPUs (AMD EPYC), summing to 61 s.", "Its runs, timed or not, include those on the perfect crystal, and any on an element, but not those behind its hull of competing phases."]}}